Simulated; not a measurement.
{"formula": "HfVP", "space_group": "Pnma", "property": "surface energy and work function", "of": {"face": "(0 0 1)", "termination": "Hf, with P at 0.24 Å beneath it as cut"}, "method": {"name": "r²SCAN on a slab", "program": "dft", "known_error": "In our r²SCAN tests, work functions were 0.2 eV too low on average and up to 0.7 (37 faces of 16 crystals), and five elements' mean surface energies within 21% of measurement; compounds' are untested."}, "notes": ["The surface stress is rough: in our test on one face of a metal, it went from 0.8 to 1.9 N/m with the mesh and the thickness.", "The cut breaks 26.4 Hf–V (2.98 to 3.11 Å), 17.6 Hf–P (2.65 Å), 8.8 Hf–Hf (3.52 Å) and 8.8 V–P (2.53 Å) bonds per nm², for the two new faces together.", "The slab is bare and stoichiometric. A learned potential (PET-OMat) chose its cut and starting positions, from which r²SCAN relaxed it. A reconstruction may have been missed, and no other thickness was tried.", "The values leave out spin–orbit coupling."], "structure": {"cell": {"a": 6.556, "b": 3.468, "c": 7.838}, "sites": [["Hf", "4c", 0.0411, 0.25, 0.1684], ["V", "4c", 0.13, 0.25, 0.5577], ["P", "4c", 0.2601, 0.25, 0.8619]], "relaxed_in": "r²SCAN", "starting_structure": "a calculated one from the Materials Project", "slab": {"atoms": 24, "thickness_A": 15.7, "surface_cell": {"a": 3.47, "b": 6.56, "gamma": 90.0}}}, "values": {"surface_energy_J_per_m2": 2.45, "work_function_eV": 4.04, "tensile_surface_stress_averaged_over_directions_N_per_m": 2.4, "outer_atoms_move_out_from_slab_middle_A": {"Hf": -0.1}}, "ground_state": {"method": "r²SCAN", "program": "dft", "energy_above_hull_meV_per_atom": 0, "magnetic_order": "none"}, "run_times": {"this_property": ["The learned potential PET-OMat, first guess at the structure, which DFT may not use (12 atoms): 8 s on 4 vCPUs (Intel Xeon).", "The learned potential PET-OMat, screening and relaxations of candidate slabs, 3 runs (at most 112 atoms): from 35 s (1 face) to 1.9 min (14 faces) on 16 vCPUs, summing to 3.6 min.", "r²SCAN relaxation in a fixed cell, 3 runs (cell with vacuum): from 24 s (24 atoms, 66 k-points, 5 steps) to 2.4 min (60 atoms, 20 k-points, 6 steps) on 16 vCPUs, summing to 3.7 min.", "r²SCAN single point, 6 runs: from 34 s (12 atoms, 1,296 k-points) to 2.7 min (60 atoms, 42 k-points, cell with vacuum) on 16 vCPUs (Intel Xeon), summing to 7.5 min.", "Together these used 3.9 vCPU-hours.", "These runs were for 3 cuts of its faces together."]}}